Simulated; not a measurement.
{"material": "amorphous SiO₂/largely crystalline HfO₂ with an oxide layer of 75% Gd and 25% Ge", "family": "dipole layers between amorphous silica and largely crystalline hafnia", "design": {"dopant": "Ge", "codopant": "Gd", "share": 75}, "added_cations_1e14_per_cm2": {"Gd": 5.44, "Ge": 1.81}, "method": "Learned potentials made this structure. NEP89 quenched the two films, and PET-MAD relaxed them, and then, with every mass set to 25 u, melted the middle of the stack at 5000 K, held it at 3200 K for 4.5 ps, cooled it to 1400 K in 9 ps and then to 100 K, and relaxed it. r²SCAN in VASP at 420 eV (PAW, Γ point, dipole correction) then relaxed it for up to 12 steps, towards 0.12 eV/Å. Atoms tagged 0 stayed where the potentials put them, and those tagged 2 moved as one body. A threshold shift is the vacuum step of a blank, which is the same stack with a layer of HfO₂, less this stack's. The learned potential is poor for open 4f shells, so it melted Y in place of Gd, and only the DFT relaxation tells the two apart. There Gd is trivalent, with its 4f electrons held in the core, so their levels are left out of the gap. Our DFT code has no PAW file of Eu, Gd or Yb with 4f in the core, so VASP calculated these cells. The undoped ones are our DFT code's.", "check_against_measurements": "This method missed its check: for six elements, differences between mean shifts were 0.32 V off, where 0.25 was allowed and predicting no change gives 0.44. That supports a large change's direction, and not its size. The other quantities are unchecked. Measured with Gd alone, in other stacks: about −0.35 V from a cap of unknown dose, though +0.11 V without the gate's silicon overlayer (Caraveo-Frescas et al., Applied Physics Letters, 2012). No measured shift was compared for Ge.", "limits": "There is no silicon channel, gate metal or fixed charge, and the layer was put at the interface by hand. The potentials have no explicit long-range electrostatics. PET-MAD's energies favour large dipoles more than r²SCAN's do, so it probably exaggerates differences between layers. The slab's free faces can set its gap. The melt's height is fixed by an assumed volume for each oxide, which the added thickness mostly repeats.", "note": "This is one small glass. Its step scatters from glass to glass by 0.6 to 1.2 V, depending on the layer, so only the mean of many is a prediction. A state's shares are of its weight inside VASP's PAW spheres, and another division would give other shares.", "zero_of_the_shifts": "The blank only adds HfO₂ to HfO₂, which should shift nothing, yet its vacuum step lies 0.26 ± 0.05 V from that of the stack with no layer, for an unknown cause. So the zero of these shifts is unsure by about that much, and those from the blank were mostly more negative than the measured ones.", "threshold_shift_of_all_cells_V": {"mean": -0.382, "standard_error": 0.074, "cells": 127, "mean_from_the_stack_with_no_layer": -0.122}, "r2SCAN": {"vacuum_step_hafnia_less_silica_eV": -2.753, "slab_gap_eV": 3.291, "highest_filled_state_shares": {"O": 0.95, "Si": 0.01, "Hf": 0.0, "Gd": 0.05, "Ge": 0.0}, "lowest_empty_state_shares": {"O": 0.23, "Si": 0.01, "Hf": 0.66, "Gd": 0.02, "Ge": 0.09}, "threshold_shift_V": 0.847, "largest_force_left_eV_per_angstrom": 2.278, "dopants": {"Gd": {"effective_coordination_number": 5.16, "oxygen_bond_angstrom": 2.278, "share_of_its_oxygens_on_Si": 0.48, "share_of_its_oxygens_on_Hf": 0.56}, "Ge": {"effective_coordination_number": 3.92, "oxygen_bond_angstrom": 1.76, "share_of_its_oxygens_on_Si": 0.38, "share_of_its_oxygens_on_Hf": 0.62}}, "Si_O_Si_bridges": 40, "oxygens_on_one_Si": 18, "O_O_bonds": 0}, "structure_from_the_learned_potentials": {"cell_angstrom": [10.5, 10.5, 29.0], "elements": "O O O O O Si O Si O O O O Si O Si O Si O Si O O O O Si O Si Si Si O Si O O O Si O Si Si O Si Si O O Si O O Si O Si O O O O O O O Si Si O O O O Si O O O O O O Si O O Si O Hf O O O O Hf Hf O O Hf O O Hf O O Hf O Hf O O O O O Hf O Hf O O O O O O O Hf O O O Hf Hf Hf O O Hf O Hf Hf O O O Hf Hf Hf O O O O O O Hf Hf Hf O O Hf O O O O O O Hf O O O Gd O O Gd O O Gd O O Ge O Ge O Gd O Gd Gd O", "tags": "000101110101011001100000000101101110000000101101110011000101111110111101122221211211221121212222121122221221211221121212221111222112111211111212111111111111111111111", "positions_angstrom": [[1.98, 3.914, 7.852], [7.871, 2.614, 7.969], [5.545, 5.747, 6.473], [4.649, 4.384, 13.972], [4.013, 0.08, 5.893], [2.38, 0.836, 11.411], [4.492, 6.358, 9.497], [1.336, 3.863, 11.504], [9.98, 6.447, 5.092], [5.584, 2.085, 16.564], [4.756, 4.007, 8.241], [5.367, 1.366, 9.228], [0.583, 4.335, 8.581], [6.249, 7.839, 10.888], [4.477, 0.13, 13.418], [0.914, 9.46, 8.831], [7.845, 2.907, 6.354], [3.531, 0.158, 10.467], [4.198, 0.325, 8.965], [8.814, 4.104, 5.833], [8.344, 1.584, 5.519], [6.611, 7.559, 8.15], [1.002, 4.284, 5.438], [5.262, 9.753, 6.509], [1.362, 9.98, 6.317], [8.335, 0.04, 6.041], [10.143, 5.045, 5.932], [10.46, 9.948, 10.168], [5.351, 8.254, 5.886], [9.826, 10.455, 17.215], [1.025, 10.486, 11.283], [2.798, 0.661, 8.145], [5.665, 5.28, 16.306], [5.569, 7.825, 12.39], [6.868, 8.164, 17.98], [9.176, 7.733, 5.73], [5.084, 4.227, 6.672], [10.095, 8.07, 7.027], [2.203, 3.553, 6.263], [0.196, 9.522, 7.382], [6.27, 3.27, 6.104], [4.989, 9.603, 8.096], [9.384, 4.074, 13.623], [9.394, 0.018, 7.296], [9.472, 0.68, 9.703], [5.106, 4.8, 9.607], [2.123, 1.965, 5.958], [3.593, 5.373, 13.212], [6.824, 7.538, 13.433], [6.672, 5.43, 9.668], [6.756, 10.362, 6.38], [8.835, 9.25, 5.112], [7.171, 5.68, 18.403], [8.084, 2.645, 10.526], [10.26, 2.956, 8.754], [2.582, 0.539, 6.546], [6.294, 7.138, 6.603], [4.894, 9.24, 12.669], [7.734, 7.048, 5.922], [0.887, 4.721, 10.16], [0.07, 3.672, 12.567], [8.452, 1.537, 18.723], [8.769, 5.52, 13.19], [2.512, 4.745, 12.196], [4.602, 0.016, 15.044], [10.331, 5.324, 7.534], [4.886, 3.918, 10.9], [1.964, 2.403, 11.146], [8.909, 2.183, 9.237], [2.736, 8.887, 14.442], [3.7, 4.014, 5.855], [6.042, 6.944, 9.531], [7.276, 2.757, 18.466], [1.859, 7.501, 22.381], [5.356, 0.818, 23.908], [0.108, 1.131, 22.082], [5.355, 3.625, 23.846], [0.422, 2.819, 17.987], [8.859, 2.251, 22.376], [3.62, 9.118, 16.225], [0.27, 7.757, 18.419], [1.856, 0.818, 23.903], [5.414, 1.454, 18.516], [5.647, 1.237, 13.042], [5.36, 8.878, 23.854], [5.359, 7.502, 22.385], [3.591, 2.59, 18.277], [8.871, 1.316, 17.071], [3.609, 10.167, 23.48], [1.953, 7.769, 20.244], [0.11, 10.169, 23.478], [5.234, 5.141, 19.738], [3.608, 1.132, 22.088], [8.859, 6.066, 23.906], [5.354, 6.064, 23.908], [7.112, 8.91, 21.903], [1.968, 6.624, 18.321], [0.108, 6.384, 22.086], [7.219, 8.535, 15.856], [5.354, 7.82, 20.263], [1.857, 6.065, 23.901], [3.608, 6.385, 22.086], [1.855, 3.625, 23.841], [7.108, 6.386, 22.093], [3.061, 0.73, 12.891], [3.602, 3.655, 21.891], [0.106, 4.914, 23.47], [5.199, 10.358, 19.891], [0.108, 8.905, 21.9], [1.827, 2.465, 20.192], [1.95, 1.286, 18.352], [3.604, 4.915, 23.472], [5.357, 2.251, 22.379], [8.788, 8.154, 20.173], [2.061, 3.172, 15.926], [7.11, 10.168, 23.484], [3.651, 0.06, 17.828], [1.857, 2.25, 22.372], [6.913, 9.04, 19.792], [1.861, 8.876, 23.85], [8.857, 3.627, 23.844], [0.103, 3.656, 21.887], [3.585, 3.999, 19.754], [5.381, 6.439, 17.883], [0.198, 9.033, 19.872], [9.062, 2.308, 20.097], [7.106, 3.659, 21.893], [7.108, 1.136, 22.094], [8.86, 8.877, 23.858], [2.653, 5.997, 14.405], [8.042, 6.756, 15.761], [7.106, 4.916, 23.477], [7.116, 4.253, 19.788], [3.63, 9.151, 19.788], [9.068, 5.003, 19.798], [8.863, 0.819, 23.905], [0.175, 3.87, 19.775], [3.51, 5.253, 17.872], [5.312, 2.61, 20.207], [7.29, 0.389, 18.925], [9.806, 0.143, 18.914], [3.617, 8.909, 21.898], [1.803, 5.09, 19.815], [8.859, 7.504, 22.386], [0.899, 0.191, 16.921], [3.695, 7.878, 18.23], [9.971, 4.079, 15.183], [9.089, 7.65, 12.638], [2.023, 7.584, 16.447], [0.186, 7.585, 13.988], [8.967, 6.702, 17.817], [9.644, 8.758, 10.901], [9.065, 9.103, 16.813], [6.091, 2.178, 11.016], [5.233, 7.982, 16.089], [7.962, 3.251, 13.901], [1.734, 7.489, 14.678], [0.417, 5.351, 17.446], [0.612, 3.865, 16.475], [7.61, 10.049, 14.714], [6.774, 5.429, 14.388], [4.543, 6.57, 12.584], [4.113, 3.748, 16.131], [6.877, 1.496, 14.873], [1.875, 10.3, 19.732]]}, "structure_after_r2SCAN": {"cell_angstrom": [10.5, 10.5, 29.0], "elements": "O O O O O Si O Si O O O O Si O Si O Si O Si O O O O Si O Si Si Si O Si O O O Si O Si Si O Si Si O O Si O O Si O Si O O O O O O O Si Si O O O O Si O O O O O O Si O O Si O Hf O O O O Hf Hf O O Hf O O Hf O O Hf O Hf O O O O O Hf O Hf O O O O O O O Hf O O O Hf Hf Hf O O Hf O Hf Hf O O O Hf Hf Hf O O O O O O Hf Hf Hf O O Hf O O O O O O Hf O O O Gd O O Gd O O Gd O O Ge O Ge O Gd O Gd Gd O", "tags": "000101110101011001100000000101101110000000101101110011000101111110111101122221211211221121212222121122221221211221121212221111222112111211111212111111111111111111111", "positions_angstrom": [[1.98, 3.914, 7.852], [7.871, 2.614, 7.969], [5.545, 5.747, 6.473], [4.899, 4.188, 13.556], [4.013, 0.08, 5.893], [2.538, 0.978, 11.414], [4.481, 6.463, 9.473], [1.418, 3.993, 11.395], [9.98, 6.447, 5.092], [5.844, 2.221, 16.034], [4.756, 4.007, 8.241], [5.433, 1.498, 8.877], [0.583, 4.335, 8.581], [6.43, 7.886, 10.754], [4.728, 0.129, 13.161], [0.914, 9.46, 8.831], [7.845, 2.907, 6.354], [3.793, 0.511, 10.457], [4.269, 0.422, 8.856], [8.814, 4.104, 5.833], [8.344, 1.584, 5.519], [6.611, 7.559, 8.15], [1.002, 4.284, 5.438], [5.262, 9.753, 6.509], [1.362, 9.98, 6.317], [8.335, 0.04, 6.041], [10.143, 5.045, 5.932], [10.57, 10.04, 10.166], [5.351, 8.254, 5.886], [9.935, 10.698, 16.627], [1.245, 10.561, 11.198], [2.798, 0.661, 8.145], [5.835, 5.261, 16.065], [5.676, 7.931, 12.181], [6.903, 8.661, 17.43], [9.176, 7.733, 5.73], [5.084, 4.227, 6.672], [10.095, 8.07, 7.027], [2.203, 3.553, 6.263], [0.196, 9.522, 7.382], [6.27, 3.27, 6.104], [4.989, 9.603, 8.096], [9.456, 4.405, 13.348], [9.394, 0.018, 7.296], [9.554, 0.738, 9.718], [4.987, 4.892, 9.564], [2.123, 1.965, 5.958], [3.884, 5.245, 12.836], [6.834, 7.825, 13.324], [6.593, 5.38, 9.683], [6.756, 10.362, 6.38], [8.835, 9.25, 5.112], [7.364, 6.165, 18.035], [8.102, 2.664, 10.534], [10.26, 2.956, 8.754], [2.582, 0.539, 6.546], [6.294, 7.138, 6.603], [4.86, 9.296, 12.236], [7.734, 7.048, 5.922], [0.931, 4.825, 10.086], [0.138, 3.845, 12.407], [8.921, 2.014, 18.179], [8.787, 5.814, 12.923], [2.563, 4.948, 12.016], [5.162, -0.26, 14.719], [10.331, 5.324, 7.534], [4.64, 4.055, 10.877], [2.056, 2.52, 11.19], [8.912, 2.196, 9.229], [2.991, 8.782, 14.05], [3.7, 4.014, 5.855], [6.082, 6.93, 9.499], [7.663, 3.209, 17.886], [2.082, 7.972, 21.849], [5.579, 1.289, 23.377], [0.331, 1.602, 21.551], [5.578, 4.096, 23.315], [-0.195, 2.938, 17.676], [9.082, 2.722, 21.844], [3.787, 9.105, 15.842], [0.562, 8.115, 17.955], [2.079, 1.289, 23.372], [5.92, 1.912, 18.033], [5.861, 1.228, 12.746], [5.583, 9.349, 23.323], [5.582, 7.973, 21.854], [3.967, 2.742, 17.857], [8.854, 1.429, 16.379], [3.832, 10.638, 22.949], [2.168, 8.203, 19.778], [0.333, 10.64, 22.947], [5.41, 5.481, 19.276], [3.831, 1.604, 21.557], [9.082, 6.537, 23.374], [5.577, 6.536, 23.377], [7.335, 9.381, 21.372], [2.171, 6.892, 18.02], [0.331, 6.856, 21.555], [7.158, 8.794, 15.317], [5.566, 8.294, 19.783], [2.08, 6.536, 23.37], [3.831, 6.856, 21.554], [2.078, 4.096, 23.31], [7.331, 6.857, 21.562], [3.255, 0.828, 12.903], [3.825, 4.126, 21.36], [0.329, 5.385, 22.939], [5.387, 10.771, 19.134], [0.331, 9.376, 21.369], [1.997, 2.904, 19.513], [2.157, 1.604, 17.681], [3.827, 5.386, 22.941], [5.58, 2.722, 21.848], [8.997, 8.612, 19.575], [2.005, 3.167, 16.282], [7.333, 10.639, 22.953], [3.535, 0.163, 17.193], [2.08, 2.721, 21.841], [7.11, 9.499, 19.236], [2.084, 9.347, 23.318], [9.08, 4.098, 23.313], [0.326, 4.127, 21.356], [3.785, 4.281, 19.23], [5.54, 6.656, 17.478], [0.43, 9.471, 19.33], [9.212, 2.754, 19.747], [7.329, 4.13, 21.362], [7.331, 1.607, 21.563], [9.083, 9.348, 23.326], [3.1, 5.798, 14.237], [8.107, 7.102, 15.361], [7.329, 5.387, 22.946], [7.332, 4.634, 19.314], [3.796, 9.585, 19.226], [9.229, 5.436, 19.469], [9.086, 1.29, 23.374], [0.318, 4.325, 19.309], [3.641, 5.458, 17.478], [5.678, 3.06, 19.718], [7.675, 0.905, 18.616], [10.04, 0.576, 18.333], [3.84, 9.38, 21.367], [2.045, 5.464, 19.507], [9.082, 7.975, 21.854], [0.983, 0.52, 16.317], [3.881, 8.108, 17.824], [10.154, 4.495, 14.872], [9.25, 8.101, 12.865], [2.252, 7.545, 16.067], [0.528, 7.345, 13.713], [9.127, 7.191, 17.364], [9.762, 8.926, 10.99], [9.218, 9.292, 16.39], [6.035, 2.304, 10.752], [5.3, 7.824, 15.665], [8.11, 3.524, 13.688], [2.104, 7.293, 14.313], [0.56, 5.451, 17.357], [0.449, 3.992, 16.308], [8.11, 10.041, 14.085], [6.812, 5.605, 14.104], [4.849, 6.537, 12.448], [4.206, 3.885, 15.705], [7.318, 1.596, 14.462], [2.046, 10.715, 19.235]]}, "run_times": ["melt and quench of 2 cells with the learned potential PET-MAD, 64 runs (165 atoms): 3,140 to 6,475 s each on 4 vCPUs (AMD EPYC, Intel Xeon).", "r²SCAN relaxation in VASP, 128 runs (165 atoms): 1,196 to 7,557 s each on 16 vCPUs (AMD EPYC, Intel Xeon).", "HSE06 single point in VASP, 4 runs (165 atoms): 1,632 to 2,377 s each on 16 vCPUs (AMD EPYC)."]}